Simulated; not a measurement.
{"formula": "ScHfZr2As4", "space_group": "P2/m", "property": "plasma frequency and Fermi velocity", "method": {"name": "r²SCAN", "program": "The DFT code and BoltzTraP2 26.3.1", "known_error": "In our tests on 28 metals, its plasma frequencies missed the measured ones by 13% in the median and were mostly too high, most of all in the magnets Fe and FeSn, at 1.7 and 2.6 times the measured."}, "notes": ["BoltzTraP2 interpolated the bands from 15392 irreducible k-points. The sums over the Fermi surface are at 300 K, without spin–orbit coupling. The plasma frequency is Drude's, unscreened. All electrons are taken to have one mean free path λ, which isn't calculated. Correlations that make electrons heavier are left out."], "structure": {"cell": {"a": 6.66, "b": 3.84, "c": 6.677, "beta": 109.31}, "sites": [["Sc", "1a", 0, 0, 0], ["Hf", "1e", 0.5, 0.5, 0], ["Zr", "1f", 0, 0.5, 0.5], ["Zr", "1g", 0.5, 0, 0.5], ["As", "2m", 0.2518, 0, 0.7543], ["As", "2n", 0.2492, 0.5, 0.2462]], "relaxed_in": "r²SCAN", "starting_structure": "a calculated one from the Alexandria database"}, "values": {"plasma_frequency_eV": 4.79, "rms_fermi_velocity_1e5_m_per_s": 6.38, "resistivity_times_mean_free_path_1e-16_ohm_m2": 14.6, "lowest_plasma_frequency_eV": 4.57, "highest_plasma_frequency_eV": 4.94, "resistivity_times_mean_free_path_along_best_axis_1e-16_ohm_m2": 13.8, "resistivity_times_mean_free_path_along_worst_axis_1e-16_ohm_m2": 15.7}, "ground_state": {"method": "r²SCAN", "program": "dft", "energy_above_hull_meV_per_atom": 41, "magnetic_order": "none"}, "notes_on_the_results": {"notes": ["The plasma frequency is 4.94 eV along b, 4.84 at 12° from a and 4.57 at 12° from the normal to the ab plane, with a root mean square of 4.79. On their own k-mesh, these sums have 0.43 states per eV and atom at the Fermi level.", "The resistivity times λ is 13.8 × 10⁻¹⁶ Ω m² along b, 14.3 at 10° from a and 15.7 at 10° from the normal to the ab plane, with a harmonic mean of 14.6."]}, "run_times": {"this_property": ["r²SCAN single point with band energies, 22 runs (8 atoms, 250 k-points): from 9 s (bands at 134 k-points) to 36 s (bands at 1,924 k-points) on 16 vCPUs, summing to 9.4 min.", "BoltzTraP2, band interpolation and Boltzmann transport, 4 runs (8 atoms, 8 bands): from 5 s (360 irreducible k-points) to 39 s (2,610 irreducible k-points) on 4 vCPUs (AMD EPYC), summing to 59 s.", "BoltzTraP2, band interpolation and Boltzmann transport, 2 runs (8 atoms, 8 bands): 2.8 min (7,514 irreducible k-points) and 13 min (15,392 irreducible k-points) on 32 vCPUs.", "Together these used 11 vCPU-hours."]}}